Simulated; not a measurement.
{"step": "Ta((CH3)3CN)(N(CH3)2)2(NH)* → Ta((CH3)3CN)(N(CH3)2)2* + NH*", "face": "ε-TaN(10-11)", "about": "Part of a network of reactions for the thermal atomic layer deposition of TaN on itself. The slab was cut from the crystal at rev-vdW-DF2's lattice (a = 5.210, c = 2.913 Å), and is 9.2 Å thick, with its lowest 58% of atoms held and N outermost. In rev-vdW-DF2 it had the lowest surface energy of 12 endings with the film's own formula, of 4 low-index faces that aren't polar, each in its smallest cell. In rev-vdW-DF2's tests of this slab with Cl, CO and an adatom, a finer k-mesh than the energies' moved an energy of adsorption by up to 0.02 eV (0.7%), a wider cell (where the site was the same) by 0.006 eV (0.3%), and more held layers by 0.03 eV (1.1%), where the percentages are of those energies' mean size. Vibrations are taken on a rigid slab, so by the reduced mass the stretch of a bond to one of its N, other than H's, can be a quarter or more too low. The film is taken to be this form of the crystal, though it may grow in another, or be amorphous.", "method": "Plane-wave PAW DFT in our DFT code. rev-vdW-DF2 made the structures and vibrations, from starts that learned potentials proposed, and r²SCAN+rVV10, optB88-vdW and RPBE are single points on those structures. optB88-vdW is close kin to rev-vdW-DF2, so their agreement shows little, and RPBE has no dispersion, so it binds large fragments too weakly. A star marks what is adsorbed. Each fragment is alone in its cell on a clean face, where a film that grows is crowded and rough. Energies are electronic, with no zero-point energy unless they say so. The slab is Ta84N84, with its lowest 98 atoms held, in a cell of 1.96 nm² by 27.5 Å, with a dipole correction. Its k-mesh is 2×2 shifted for structures and 2×2 shifted for energies, which are extrapolated from a Gaussian smearing of 0.2 eV. Each energy had a search for lower electronic states. rev-vdW-DF2's also tested for a magnet, and the other methods have spin only where it found one. Wavenumbers are with the slab held still, so by the reduced mass the stretch of a bond to one of its atoms is too low, by up to about half where that atom is much the lighter. Reactants and products are each at their lowest found, and apart, from runs that aren't among those timed here. Atoms count as bonded within 1.22 times the sum of their covalent radii plus 0.1 Å, and hollows of different stacking aren't told apart.", "search": "The learned potential PET-MAD began 18 scans and 40 guesses with the bonds half made, and refined the lowest, which it also tried at 24 other places. Another learned potential climbed from 32 copies of the lowest tops. DFT tried 4 of the lowest paths, and a lower one may exist. Moves between sites and conformers are taken to be faster than the step. One calculator jumped between all these structures, which is the likely cause of any warning on its trajectory's energy.", "known_errors": ["Against 15 barriers of small molecules on Ru, Rh, Ir and NiAl, derived from measurements (three are those of functionals that match molecular beams, one of them RPBE), the mean absolute error was 0.41 eV (46% of the mean size) in rev-vdW-DF2, 0.50 (55%) in r²SCAN+rVV10, 0.35 (39%) in optB88-vdW and 0.16 (18%) in RPBE. On average rev-vdW-DF2 put the 7 from the gas 0.56 eV (77%) too low, the 5 splittings on the surface 0.29 eV (31%) too low and the 3 recombinations 0.28 eV (22%) too high. In rev-vdW-DF2, 29 differences between them of over 0.2 eV (0.87 on average) were 58% off, and 86% had the right sign. So rev-vdW-DF2 missed our pass mark (0.2 eV and 25%, with differences under 50% off and 85% right in sign). RPBE met it. Trends between faces are barely tested. No measured case had a halogen, a precursor or a large ligand, or was on Mo or a silicide.", "In all 26 whole reactions that were checked against tabulated enthalpies (of metal halides, carbonyls and RuO₄), all four methods put the way from the gaseous precursor to the film too far uphill, by a mean 1.6 to 1.9 eV a molecule (47% to 57% of the mean size). Their spread doesn't show this error, and how it's shared among the steps is unknown.", "A random 162 steps were searched again on PET-MAD alone, about three times as hard and from another seed. In rev-vdW-DF2 its top was over 0.1 eV lower (about 14% of a typical barrier) in 24, and that much higher in 11. Only 10 of the lower ones were converged saddles that lead to the products, and those were at most 0.5 eV lower.", "As a test of the program alone, VASP made r²SCAN+rVV10 single points on the same structures for 1099 steps of smaller fragments without spin. Its barriers differed from our DFT code's by a mean 0.004 eV (0.6% of their mean size), and by at most 0.03."], "outcome": "The top is a saddle that was converged on DFT's forces, with a negative curvature along its mode. DFT relaxations from its two sides gave the structures before and after it. Those could stop at 0.05 eV/Å, so either may be a shelf and no true minimum.", "top_above_the_reactants_eV": {"rev-vdW-DF2": 0.63, "r²SCAN+rVV10": 0.72, "optB88-vdW": 0.68, "RPBE": 1.14, "range": "0.51 eV, 64% of their mean size (0.09 eV without RPBE)"}, "reaction_energy_eV": {"rev-vdW-DF2": -1.11, "r²SCAN+rVV10": -1.19, "optB88-vdW": -1.15, "RPBE": -0.75, "range": "0.44 eV, 42% of their mean size (0.08 eV without RPBE)", "signs": "agree"}, "rates": {"about": "By transition-state theory, at kT/h over the highest in free energy of the top and the two sides, with no tunnelling, diffusion or count of equivalent paths. Where two fragments meet, a constant is per site, and is to be multiplied by both coverages. The adsorbate's atoms vibrate harmonically on a rigid slab, with imaginary modes and those under 50 cm⁻¹ raised to that, which understates the entropy of what is loosely bound.", "°C": [200, 300, 400], "forward": {"rev-vdW-DF2_zero_point_change_to_the_top_eV": -0.03, "rev-vdW-DF2_prefactor_over_the_top_at_300_°C_per_s": "4.7e+11", "log10_rate_constant_per_s": {"rev-vdW-DF2": [5.2, 6.3, 7.2], "r²SCAN+rVV10": [4.3, 5.6, 6.5], "optB88-vdW": [4.7, 6.0, 6.8], "RPBE": [-0.1, 1.9, 3.4], "range": [5.3, 4.4, 3.8], "range_without_RPBE": [0.9, 0.7, 0.7]}}, "backward": {"rev-vdW-DF2_zero_point_change_to_the_top_eV": 0.01, "rev-vdW-DF2_prefactor_over_the_top_at_300_°C_per_s": "1.1e+12", "log10_rate_constant_per_s": {"rev-vdW-DF2": [-6.7, -3.4, -1.1], "r²SCAN+rVV10": [-8.4, -4.8, -2.3], "optB88-vdW": [-7.6, -4.2, -1.7], "RPBE": [-8.2, -4.7, -2.2], "range": [1.7, 1.4, 1.2], "range_without_RPBE": [1.7, 1.4, 1.2]}}}, "in_rev-vdW-DF2": {"apart": {"Ta((CH3)3CN)(N(CH3)2)2(NH)*": "Ta to 1 N and 2 Ta; H to 1 Ta; N to 1 Ta; N to 2 Ta", "Ta((CH3)3CN)(N(CH3)2)2*": "Ta to 1 N and 4 Ta; N to 1 Ta (×2)", "NH*": "N to 3 Ta"}, "along_the_path": {"before": {"eV_against_the_top_on_the_structures_mesh": -0.2, "parting_Ta1–N34_Å": 2.29, "bonded": "Ta to 2 N and 3 Ta; N to 1 Ta (×2); N to 2 Ta"}, "top": {"eV_against_the_top_on_the_structures_mesh": 0.0, "parting_Ta1–N34_Å": 2.79, "bonded": "Ta to 2 N and 3 Ta; N to 1 Ta (×2); N to 2 Ta"}, "after": {"eV_against_the_top_on_the_structures_mesh": -0.4, "parting_Ta1–N34_Å": 3.71, "bonded": "Ta to 2 N and 3 Ta; N to 1 Ta (×2); N to 3 Ta"}}, "at_the_top": {"bonds_to_the_slab_Å": {"Ta1–N(s)": [2.07, 2.26], "Ta1–Ta(s)": [2.98, 3.03, 3.03], "N15–Ta(s)": [2.06], "N29–Ta(s)": [2.31], "N34–Ta(s)": [2.04, 2.13]}, "own_bonds_Å": {"C2–C6": 1.54, "C6–C7": 1.54, "C6–C11": 1.54, "Ta1–N15": 2.01, "C6–N15": 1.5, "Ta1–N20": 2.01, "C16–N20": 1.46, "N20–C21": 1.45, "Ta1–N29": 2.27, "C25–N29": 1.46, "N29–C30": 1.48}, "bader_charge_e": -0.85, "bader_charges_e": {"Ta1": 2.21, "C2": 0.03, "C6": 0.34, "C7": 0.01, "C11": 0.02, "N15": -1.3, "C16": 0.31, "N20": -1.14, "C21": 0.35, "C25": 0.32, "N29": -1.12, "C30": 0.3, "N34": -1.44}, "work_function_eV": {"clean": 4.27, "with_it": 3.71}, "d_band_centre_of_the_bonded_atoms_when_clean_eV": 0.9, "largest_move_of_a_slab_atom_Å": 0.18, "wavenumbers_cm-1": "221i 51 62 77 92 104 111 132 137 151 161 175 185 192 202 213 222 236 252 266 280 285 291 300 306 327 358 372 381 390 393 430 439 467 507 513 520 575 591 686 771 888 893 900 906 910 924 1007 1008 1010 1033 1053 1056 1103 1106 1109 1129 1146 1181 1188 1196 1228 1331 1336 1346 1365 1381 1390 1390 1398 1414 1416 1419 1421 1428 1432 1435 1441 1442 1449 1452 1458 1461 2657 2861 2869 2886 2898 2902 2915 2929 2933 2938 2946 2961 2992 2997 3011 3022 3032 3050 3057 3071 3072 3401", "structure_Å": "Ta1 0.00 0.00 1.25; C2 1.30 1.55 4.11; H3 1.77 2.08 4.96; H4 0.24 1.42 4.34; H5 1.77 0.56 4.03; C6 1.51 2.38 2.83; C7 3.00 2.79 2.80; H8 3.66 1.91 2.80; H9 3.22 3.41 1.93; H10 3.23 3.38 3.70; C11 0.64 3.65 2.93; H12 0.82 4.31 2.08; H13 0.87 4.19 3.86; H14 -0.43 3.38 2.94; N15 1.12 1.63 1.59; C16 -1.94 0.62 3.26; H17 -2.02 1.36 2.43; H18 -2.94 0.14 3.34; H19 -1.76 1.20 4.19; N20 -0.88 -0.36 3.02; C21 -0.75 -1.24 4.16; H22 -0.45 -0.69 5.07; H23 0.00 -2.02 3.97; H24 -1.71 -1.74 4.39; C25 3.12 -0.75 2.01; H26 3.32 0.24 1.59; H27 3.96 -1.44 1.72; H28 3.16 -0.70 3.12; N29 1.85 -1.29 1.54; C30 1.71 -2.61 2.18; H31 0.74 -3.07 1.96; H32 1.82 -2.52 3.28; H33 2.50 -3.30 1.82; N34 -2.65 -0.52 0.57; H35 -2.59 -1.08 1.42; Ta(s) -1.55 -0.82 -1.23; Ta(s) 1.75 -1.31 -0.77; N(s) -0.46 1.01 -0.72; Ta(s) 1.47 2.08 -0.39; N(s) -0.15 -1.69 0.07; Ta(s) -4.23 0.24 -0.48"}}, "notes": ["Whatever has over nine atoms other than H is in a wider cell than the rest. Each energy is taken against its own cell's clean slab."], "run_times": ["a search for a fragment's poses with the learned potential PET-MAD (203 atoms): 2,323 s on 16 vCPUs (AMD EPYC).", "a search for a step's saddles with the learned potential PET-MAD (203 atoms): 2,178 s on 16 vCPUs (Intel Xeon).", "rev-vdW-DF2 search for a saddle and its ends in our DFT code, with the learned potential PET-MAD choosing the steps, 2 runs (203 atoms): 3,708 to 7,597 s each on 16 vCPUs (AMD EPYC, Intel Xeon).", "rev-vdW-DF2 relaxation of a slab in our DFT code (168 atoms): 202 s on 16 vCPUs (Intel Xeon).", "a run of our DFT code that needed more memory, 2 runs (168 to 203 atoms): 312 to 1,079 s each on 16 vCPUs (AMD EPYC, Intel Xeon).", "rev-vdW-DF2 single point on a slab in our DFT code, with a search for lower electronic states, 2 runs (168 to 203 atoms): 890 to 967 s each on 32 vCPUs (AMD EPYC, Intel Xeon).", "r²SCAN+rVV10 single point on a slab in our DFT code, with a search for lower electronic states, 2 runs (168 to 203 atoms): 711 to 1,000 s each on 16 vCPUs (AMD EPYC, Intel Xeon).", "optB88-vdW single point on a slab in our DFT code, with a search for lower electronic states, 2 runs (168 to 203 atoms): 328 to 496 s each on 16 vCPUs (AMD EPYC, Intel Xeon).", "RPBE single point on a slab in our DFT code, with a search for lower electronic states, 2 runs (168 to 203 atoms): 131 to 431 s each on 16 vCPUs (AMD EPYC, Intel Xeon).", "rev-vdW-DF2 single point on a slab in our DFT code, with a search for lower electronic states (168 atoms): 192 s on 16 vCPUs (AMD EPYC).", "searches for saddles and their ends with a learned potential, and not DFT (203 atoms): 36 s on one shared H100.", "rev-vdW-DF2 force constants of an adsorbate by finite differences in our DFT code, 6 runs (203 atoms): 2,709 to 10,514 s each on 16 vCPUs (AMD EPYC, Intel Xeon)."]}